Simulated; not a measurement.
{"formula": "Ti6CCl12", "space_group": "P1", "property": "orbital make-up of the electronic states", "method": {"name": "r²SCAN+U (U = 1.4 eV on Ti), with Löwdin's projections of the states", "program": "our DFT code", "known_error": "In our tests on eleven compounds of Cr to Ni, VASP's U, which acts on other orbitals than our DFT code's, gave the d states 1 to 9 points more of the valence edge, in one made the lowest empty state another band's, and moved the d states' centre up by up to 0.4 eV and the anion's p down by up to 0.6 in the five where those were compared, while another choice of orbitals often changes a share by 10 to 60% of itself."}, "notes": ["Our DFT code projects the states on free atoms' orbitals, made orthogonal by Löwdin's method, and our own script averages over energy, so counts and shares are approximate.", "A shell's centre is the mean energy of the middle 80% of its filled states, over all its element's atoms, and its marks are the means around their 10% and 90% points. Its count includes its share of the bonds, so a formally empty shell has one too.", "Energies are from the valence-band top, and states are counted down to −17 eV. A shell may have gaps between its marks, so its centre is a mean and needn't be a level. Weight in a distant band can pull a mark far out, and the centre too.", "The U lowers the filled states of the shell that it acts on and raises the empty ones, so these figures depend on its size.", "The shares of the highest filled and the lowest empty state are means over any states that are degenerate with them. Those within 0.3 eV can differ, since a flatter band nearby can outweigh that state.", "The rest of the states lies in shells that aren't named, such as most elements' outer s, or in no orbital, as between the atoms. Most metals' empty p shells aren't projected on, so their neighbours' counts and shares take in part of that weight.", "The remaining notes are on the crystal's structure and ground state.", "A non-collinear magnetic order, of which none was calculated, may be lower.", "In our tests on five chlorides and bromides, the gap in r²SCAN with a U was up to 1.5 eV too narrow.", "r²SCAN+U can choose the wrong magnetic order, or give one to a crystal that really has none.", "A U can give moments to a compound with one d electron that really has none, as it does the metal SrVO₃, and VO₂, whose ions really pair.", "With a U, an order of the d orbitals can distort a crystal far more than it really does."], "caution": "The crystal's structure or ground state is in some doubt; see the notes after the results.", "structure": {"cell": {"a": 7.845, "b": 7.861, "c": 7.866, "alpha": 107.14, "beta": 107.06, "gamma": 107.25}, "sites": [["Ti", "1a", 0, 0, 0], ["Ti", "1a", 0.0673, 0.6012, 0.2082], ["Ti", "1a", 0.14, 0.3405, 0.414], ["Ti", "1a", 0.3369, 0.4062, 0.1393], ["Ti", "1a", 0.7299, 0.1984, 0.0672], ["Ti", "1a", 0.9217, 0.2612, 0.7928], ["C", "1a", 0.0414, 0.2956, 0.1003], ["Cl", "1a", 0.1087, 0.9932, 0.3271], ["Cl", "1a", 0.1735, 0.6704, 0.5468], ["Cl", "1a", 0.2487, 0.3809, 0.7889], ["Cl", "1a", 0.3478, 0.0805, 0.0252], ["Cl", "1a", 0.4005, 0.7476, 0.2487], ["Cl", "1a", 0.4797, 0.4469, 0.4746], ["Cl", "1a", 0.5865, 0.1589, 0.735], ["Cl", "1a", 0.6637, 0.8583, 0.9595], ["Cl", "1a", 0.7222, 0.5221, 0.1793], ["Cl", "1a", 0.8088, 0.2251, 0.4105], ["Cl", "1a", 0.8878, 0.931, 0.6559], ["Cl", "1a", 0.9559, 0.6126, 0.8879]], "relaxed_in": "r²SCAN+U (U = 1.4 eV on Ti)", "starting_structure": "a guess, made by putting other elements into another crystal's structure, and relaxing or resizing it with learned potentials"}, "values": {"filled_shells": {"Ti 3d": {"electrons_per_atom": 2.6, "centre_eV": -2.44, "lower_mark_eV": null, "upper_mark_eV": -0.2}, "C 2p": {"electrons_per_atom": 3.5, "centre_eV": -3.1, "lower_mark_eV": -4.9, "upper_mark_eV": -2.5}, "Cl 3p": {"electrons_per_atom": 5.4, "centre_eV": -4.11, "lower_mark_eV": -5.6, "upper_mark_eV": -2.7}}, "shares_within_0.3_eV_of_the_valence_band_top_percent": {"Ti 3d": 81, "Cl 3p": 17, "the rest": 1}, "shares_within_0.3_eV_of_the_conduction_band_bottom_percent": {"Ti 3d": 87, "Cl 3p": 9, "C 2p": 2, "the rest": 2}, "shares_of_the_highest_filled_state_percent": {"Ti 3d": 81, "Cl 3p": 18, "the rest": 1}, "shares_of_the_lowest_empty_state_percent": {"Ti 3d": 86, "Cl 3p": 7, "C 2p": 4, "the rest": 3}}, "ground_state": {"method": "r²SCAN+U", "program": "our DFT code", "energy_above_hull_meV_per_atom": 96, "magnetic_order": "ferrimagnetic"}, "notes_on_the_results": {"notes": ["Part of Ti 3d lies far down, among the s bands, which pull its lower mark down to −7.2 eV, so that isn't given as a value.", "The remaining notes are on the crystal's structure and ground state.", "The crystal's relaxation began in space group R-3 with 19 atoms in the primitive cell, and didn't keep that symmetry.", "Against the structure on which the magnetic orders were first compared, the lowest one's relaxation shifts atoms by up to 0.11 Å.", "The electrons with a U may settle in several states, and this is the lowest that a search found in this cell."]}, "run_times": {"this_property": ["Our DFT code, r²SCAN+U single point with density of states (19 atoms, 4×4×4 k-mesh, 8×8×8 k-mesh for the density of states, spin-polarised): 8.9 min on 16 vCPUs (Intel Xeon)."]}}